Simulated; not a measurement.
{"formula": "Ba3TiBi3", "space_group": "Cmce", "property": "electric field gradients and quadrupole couplings", "method": {"name": "r²SCAN+rVV10", "program": "dft", "known_error": "In our tests on 74 crystals, none a known magnet or with a U, 83 quadrupole couplings lay typically 10% from the measured ones, but small ones can be far off, and in four salts with nearly degenerate d orbitals Fe's Mössbauer splittings were mostly 1.6 to 3 times too large."}, "notes": ["The gradients are for atoms at rest. Vzz is the tensor's principal value of largest size. A coupling is the size of eQVzz/h, for the isotope's tabulated quadrupole moment Q (Stone, IAEA, INDC(NDS)-0833, 2021, and for Bi arXiv:2503.19488). A site's number counts its element's sites in the structure's order. The gradients are calculated with harder PAW data than usual, which can change the gradients at elements other than Bi by about a tenth.", "Spin–orbit coupling is left out, which can move the gradients at and beside Bi. In our tests it moved some heavy elements' by next to nothing, and Bi's in Bi₂Se₃ by over half.", "The gradients are those of the magnetic state, whose order, uneven filling of the orbitals or slight distortion can give a site a gradient or an asymmetry that the structure's symmetry forbids. Where it makes a site's atoms differ, the largest is given. An NQR line leaves out the hyperfine field of that order, which would split it.", "The remaining notes are on the crystal's structure and ground state.", "r²SCAN+rVV10 can give a metal moments that are too large, or that the real one lacks, and can choose the wrong order."], "caution": "Some of these results are doubtful; see the notes after them.", "values": {"sites": {"Ba1": {"Vzz_1e21_V_per_m2": -4.17, "asymmetry": 0.85, "isotope": "137Ba", "quadrupole_coupling_size_MHz": 23.8, "highest_NQR_line_MHz": 13.2}, "Ba2": {"Vzz_1e21_V_per_m2": -3.21, "asymmetry": 0.67, "isotope": "137Ba", "quadrupole_coupling_size_MHz": 18.3, "highest_NQR_line_MHz": 9.82}, "Ti": {"Vzz_1e21_V_per_m2": 2.58, "asymmetry": 0.27, "isotope": "49Ti", "quadrupole_coupling_size_MHz": 15.4, "highest_NQR_line_MHz": 3.28}, "Bi1": {"Vzz_1e21_V_per_m2": 16.6, "asymmetry": 0.93, "Vzz_axis": "at 87° to its shortest bond (to Ti)", "isotope": "209Bi", "quadrupole_coupling_size_MHz": 169, "highest_NQR_line_MHz": 26.1}, "Bi2": {"Vzz_1e21_V_per_m2": -13.5, "asymmetry": 0.69, "Vzz_axis": "towards a neighbouring Ti", "isotope": "209Bi", "quadrupole_coupling_size_MHz": 138, "highest_NQR_line_MHz": 22.0}}}, "structure": {"cell": {"a": 21.432, "b": 7.39, "c": 14.416}, "sites": [["Ba", "8f", 0, 0.1783, 0.1559], ["Ba", "16g", 0.1752, 0.1934, 0.8685], ["Ti", "8d", 0.417, 0, 0], ["Bi", "8f", 0, 0.2199, 0.4003], ["Bi", "16g", 0.1587, 0.1987, 0.6192]], "relaxed_in": "r²SCAN+rVV10", "starting_structure": "a calculated one from the Alexandria database"}, "ground_state": {"method": "r²SCAN+rVV10", "program": "dft", "energy_above_hull_meV_per_atom": 44, "magnetic_order": "ferromagnetic", "kind_of_order_is_decided_in_this_method": false}, "notes_on_the_results": {"notes": ["By Löwdin's projections, Bi1's p orbital along the axis of Vzz holds 1.31 electrons, and the two across it 1.32 each on average; Bi2's p orbital along the axis of Vzz holds 1.31 electrons, and the two across it 1.33 each on average. These counts move charge from anions to cations, so they compare only between sites with like neighbours, and to about 0.03 electron. In our tests an imbalance of under 0.2 electron followed the gradient poorly.", "At Ba1, Ba2 and Ti, a coarser mesh of k-points may change the gradient by up to a quarter, or by 0.04 × 10²¹ V/m² where it is small.", "Where the asymmetry is near 1, Vzz's sign and axis say little.", "The remaining notes are on the crystal's structure and ground state.", "The magnetic order is undecided, since the lowest states are too close to rank with confidence.", "The ground state's Fermi level lies about 0.3 eV above a gap of about 0.5 eV, with 2 electrons between them for every 28 atoms."]}, "run_times": {"this_property": ["r²SCAN+rVV10 single point with electric field gradients (28 atoms, 96 k-points, spin-polarised, 800 eV cutoff): 7.8 min on 32 vCPUs (Intel Xeon).", "r²SCAN+rVV10 single point with electric field gradients (28 atoms, 48 k-points, spin-polarised, 800 eV cutoff): 6.2 min on 16 vCPUs (AMD EPYC).", "r²SCAN+rVV10 single point (28 atoms, 96 k-points, spin-polarised): 5.5 min on 16 vCPUs (Intel Xeon).", "Together these used 7.3 vCPU-hours."]}}